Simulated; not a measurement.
{"formula": "Sc2ZnGe2", "space_group": "P4/mbm", "property": "relaxed structure and formation energy", "method": {"name": "r²SCAN", "program": "dft", "known_error": "On alloys and other crystals with few anions or none in our tests, it missed measured formation enthalpies by 0.05 eV per atom and volumes by 1.5% on average. Its competing phases and elements may have used one too. Put on one zero, their energies agreed within 0.13 meV per atom in nine of ten, but about one magnetic run in fifty ended in another state."}, "notes": ["A learned potential took the relaxation's first steps, and DFT finished it. No distortion of lower symmetry was looked for, except any that an order of spins or orbitals brings, so the crystal may be unstable against one.", "The hull is built from a list of measured and predicted phases of these elements, in the same method. Most of those were relaxed by a learned potential and then loosely by DFT, which in a few left the potential's cell as it was.", "In our tests the cohesive energies of 22 transition metals missed by 0.4 eV per atom on average, and a compound carries its elements' errors in proportion.", "The states at the Fermi level are averaged over about 0.1 eV.", "The formation energy is relative to hcp Sc (ferromagnetic in r²SCAN, unlike the real metal; the moments lower that metal by about 40 meV per Sc atom), hcp Zn and diamond Ge.", "Our list of phases has no other structure of this formula, so none was compared."], "values": {"formation_energy_eV_per_atom": -0.714, "energy_above_hull_meV_per_atom": 19, "cohesive_energy_eV_per_atom": 4.17, "band_gap_eV": 0.0, "states_at_fermi_level_per_eV_per_atom": 0.33, "unenhanced_sommerfeld_coefficient_mJ_per_K2_per_mol_of_atoms": 0.79, "density_g_per_cm3": 5.51, "volume_Å3_per_atom": 18.1, "magnetic_order": "none", "dimensions_of_bonding": 3, "is_polar": false, "nearest_neighbours_Å": {"Ge–Ge": 2.45, "Zn–Ge": 2.64, "Sc–Ge": 2.73}, "neighbours": {"Sc": "6 Ge (2 at 2.73 and 4 at 2.88 Å), 4 Zn at 3.19 Å and 5 Sc (1 at 3.34 and 4 at 3.50 Å)", "Zn": "4 Ge at 2.64 Å and 8 Sc at 3.19 Å [cuboctahedron]", "Ge": "1 Ge at 2.45 Å, 2 Zn at 2.64 Å and 6 Sc (2 at 2.73 and 4 at 2.88 Å)"}, "lowest_mixture_of_other_formulas": [{"formula": "ScZnGe", "space_group": "P6_3/mmc", "share_of_atoms": 0.6, "formation_energy_eV_per_atom": -0.625, "structure_is_by_analogy": true}, {"formula": "ScGe", "space_group": "Cmcm", "share_of_atoms": 0.4, "formation_energy_eV_per_atom": -0.895, "structure_is_from": "the Materials Project"}], "energy_above_that_mixture_meV_per_atom": 19}, "structure": {"cell": {"a": 6.717, "c": 4.011}, "sites": [["Sc", "4g", 0.1758, 0.6758, 0], ["Zn", "2b", 0, 0, 0.5], ["Ge", "4h", 0.3708, 0.8708, 0.5]], "relaxed_in": "r²SCAN", "before_relaxation": {"source": "a calculated one, made by putting other elements into a structure from the Materials Project or the Crystallography Open Database and relaxing it with the learned potential PET-OMat", "space_group": "P4/mbm", "cell": {"a": 6.769, "c": 4.025}, "sites": [["Sc", "4g", 0.1749, 0.6749, 0], ["Zn", "2b", 0, 0, 0.5], ["Ge", "4h", 0.3698, 0.8698, 0.5]]}}, "notes_on_the_results": {"notes": ["The relaxed crystal is itself among the listed phases, one from Alexandria.", "No lower state came from starting with parallel spins."]}, "run_times": {"relaxation_and_ground_state": ["The learned potential PET-MAD, first guess at the structure, which DFT may not use (10 atoms): 18 s on 4 vCPUs (AMD EPYC).", "r²SCAN single point, 5 runs (10 atoms): from 8 s (180 k-points, spin-polarised, light settings) to 16 s (504 k-points) on 4 vCPUs (AMD EPYC), summing to 55 s.", "r²SCAN relaxation (10 atoms, 192 k-points, 4 steps): 18 s on 4 vCPUs (AMD EPYC).", "r²SCAN relaxation (10 atoms, 504 k-points, 4 steps): 10 s on 16 vCPUs (AMD EPYC).", "r²SCAN single point with band energies (10 atoms, 250 k-points, bands at 138 k-points): 10 s on 16 vCPUs (AMD EPYC).", "Together these used 11 vCPU-minutes."]}}